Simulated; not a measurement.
{"formula": "Ca4RhCu3", "space_group": "Pmm2", "property": "relaxed structure and formation energy", "method": {"name": "r²SCAN", "program": "dft", "known_error": "On alloys and other crystals with few anions or none in our tests, it missed measured formation enthalpies by 0.05 eV per atom and volumes by 1.5% on average. Its competing phases and elements may have used any of our builds. Put on one zero, their energies agreed within 0.13 meV per atom in nine of ten, but about one magnetic run in fifty ended in another state."}, "notes": ["A learned potential took the relaxation's first steps, and DFT finished it. No distortion of lower symmetry was looked for, except any that an order of spins or orbitals brings, so the crystal may be unstable against one.", "The hull is built from a list of measured and predicted phases of these elements, in the same method. Most of those were relaxed by a learned potential and then loosely by DFT, which in a few left the potential's cell as it was.", "In our tests the cohesive energies of 22 transition metals missed by 0.4 eV per atom on average, and a compound carries its elements' errors in proportion.", "The states at the Fermi level are averaged over about 0.1 eV.", "A label such as Ca1 counts that element's sites, in the structure's order.", "The formation energy is relative to fcc Ca, fcc Rh and fcc Cu.", "Our list of phases has no other structure of this formula, so none was compared."], "structure": {"cell": {"a": 4.156, "b": 4.186, "c": 10.676}, "sites": [["Ca", "1a", 0, 0, 0], ["Ca", "1b", 0, 0.5, 0.2955], ["Ca", "1c", 0.5, 0, 0.5203], ["Ca", "1d", 0.5, 0.5, 0.7914], ["Rh", "1a", 0, 0, 0.714], ["Cu", "1b", 0, 0.5, 0.5893], ["Cu", "1c", 0.5, 0, 0.2072], ["Cu", "1d", 0.5, 0.5, 0.0957]], "relaxed_in": "r²SCAN", "before_relaxation": {"source": "a calculated one from the Alexandria database", "space_group": "Pmm2", "cell": {"a": 4.188, "b": 4.204, "c": 10.734}, "sites": [["Ca", "1a", 0, 0, 0], ["Ca", "1b", 0, 0.5, 0.2937], ["Ca", "1c", 0.5, 0, 0.5188], ["Ca", "1d", 0.5, 0.5, 0.7909], ["Rh", "1a", 0, 0, 0.7155], ["Cu", "1b", 0, 0.5, 0.5856], ["Cu", "1c", 0.5, 0, 0.2098], ["Cu", "1d", 0.5, 0.5, 0.0917]]}}, "values": {"formation_energy_eV_per_atom": -0.191, "energy_above_hull_meV_per_atom": 23, "cohesive_energy_eV_per_atom": 3.37, "band_gap_eV": 0.0, "states_at_fermi_level_per_eV_per_atom": 0.52, "unenhanced_sommerfeld_coefficient_mJ_per_K2_per_mol_of_atoms": 1.22, "density_g_per_cm3": 4.06, "volume_Å3_per_atom": 23.22, "magnetic_order": "none", "dimensions_of_bonding": 3, "is_polar": true, "nearest_neighbours_Å": {"Cu–Cu": 2.41, "Rh–Cu": 2.48, "Ca–Rh": 2.93, "Ca–Cu": 2.98}, "neighbours": {"Ca1": "6 Cu (2 at 3.04 and 4 at 3.12 Å), 1 Rh at 3.05 Å and 6 Ca (4 at 3.70 and 2 at 3.79 Å)", "Ca2": "7 Cu (2 at 2.98, 4 at 3.10 and 1 at 3.14 Å) and 6 Ca (2 at 3.79 and 4 at 3.80 Å)", "Ca3": "2 Rh at 2.93 Å, 5 Cu (4 at 3.04 and 1 at 3.34 Å) and 6 Ca (2 at 3.57 and 4 at 3.80 Å)", "Ca4": "3 Cu (2 at 3.00 and 1 at 3.25 Å), 4 Rh at 3.06 Å and 6 Ca (2 at 3.57 and 4 at 3.70 Å)", "Rh": "2 Cu at 2.48 Å (115° apart) and 7 Ca (2 at 2.93, 1 at 3.05 and 4 at 3.06 Å)", "Cu1": "2 Rh at 2.48 Å (115° apart) and 7 Ca (2 at 3.00, 4 at 3.04 and 1 at 3.14 Å)", "Cu2 and Cu3": "2 Cu at 2.41 Å (121° apart) and 7 Ca at 2.98 to 3.34 Å"}, "lowest_mixture_of_other_formulas": [{"formula": "CaCu", "space_group": "P2_1/m", "share_of_atoms": 0.375, "formation_energy_eV_per_atom": -0.108, "structure_is_from": "the Materials Project"}, {"formula": "Ca2RhCu3", "space_group": "R-3m", "share_of_atoms": 0.375, "formation_energy_eV_per_atom": -0.259, "structure_is_from": "Alexandria"}, {"formula": "Ca3Rh", "space_group": "Pnma", "share_of_atoms": 0.25, "formation_energy_eV_per_atom": -0.305, "structure_is_by_analogy": true}], "energy_above_that_mixture_meV_per_atom": 23}, "notes_on_the_results": {"notes": ["No lower state came from starting with parallel spins."]}, "run_times": {"relaxation_and_ground_state": ["The learned potential PET-MAD, first guess at the structure, which DFT may not use (8 atoms): 18 s on 4 vCPUs (AMD EPYC).", "r²SCAN single point, 5 runs (8 atoms): from 9 s (196 k-points, light settings) to 34 s (486 k-points) on 4 vCPUs (AMD EPYC), summing to 2.0 min.", "r²SCAN relaxation, 2 runs (8 atoms, 5 steps): 13 s (200 k-points) and 23 s (486 k-points) on 16 vCPUs (AMD EPYC).", "r²SCAN single point with band energies (8 atoms, 240 k-points, bands at 240 k-points): 16 s on 16 vCPUs (AMD EPYC).", "Together these used 23 vCPU-minutes."]}}